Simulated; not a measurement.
{"formula": "K7PbBi2B15O30", "space_group": "R32", "property": "spin–orbit splittings at the band edges", "method": {"name": "r²SCAN with spin–orbit coupling", "program": "dft", "known_error": "In our tests on 11 semiconductors with no atom heavier than tellurium, r²SCAN's split-off energies were typically 5% under the measured ones (in Carrier and Wei, arXiv:cond-mat/0403409), while its gaps are usually too narrow, and its spin splittings have had only one test against measurement (Sakano et al., arXiv:1205.3005)."}, "notes": ["The bands, and so the gap, were made self-consistent with spin–orbit coupling, with no atom moved.", "Coordinates of k are in the reciprocal axes of the conventional cell.", "The remaining notes are on the crystal's structure and ground state.", "With spin–orbit coupling a gap in r²SCAN is usually too narrow, so it needn't be nearer the real one than the gap without."], "caution": "The crystal's structure or ground state is in some doubt; see the notes after the results.", "values": {"r²SCAN_gap_without_the_coupling_eV": 3.67, "r²SCAN_gap_with_the_coupling_eV": 3.09, "valence_top_at": "zone-boundary point k = (0, 1, 0.5)", "conduction_bottom_at": "near k = (0, 0, 1.37)", "valence_spin_splitting_meV": 0, "valence_spin_splitting_coefficient_α_eV_Å": "under 0.05", "conduction_spin_splitting_meV": 3, "conduction_spin_splitting_coefficient_α_eV_Å": "under 0.05"}, "structure": {"cell": {"a": 13.327, "c": 15.397}, "sites": [["K", "3a", 0, 0, 0], ["K", "9d", 0.4878, 0, 0], ["K", "9e", 0.4721, 0, 0.5], ["Pb", "3b", 0, 0, 0.5], ["Bi", "6c", 0, 0, 0.265], ["B", "9d", 0.7485, 0, 0], ["B", "18f", 0.083, 0.557, 0.2839], ["B", "18f", 0.0971, 0.5634, 0.7993], ["O", "18f", 0.0094, 0.8186, 0.0771], ["O", "18f", 0.0185, 0.4952, 0.2117], ["O", "18f", 0.034, 0.5974, 0.3432], ["O", "18f", 0.0493, 0.1434, 0.6265], ["O", "18f", 0.0579, 0.1766, 0.1958]], "relaxed_in": "r²SCAN", "starting_structure": "a calculated one from the Materials Cloud three-dimensional crystals database, as copied in the data set Massive Atomic Diversity"}, "ground_state": {"method": "r²SCAN", "program": "dft", "energy_above_hull_meV_per_atom": 19, "magnetic_order": "none"}, "notes_on_the_results": {"notes": ["Without the coupling, neither edge is a threefold level that lies clear of the other bands, so no split-off energy is given.", "Spins at the valence edge: the band's two branches lie within 1 meV of each other. Near the zone-boundary point k = (0, 1, 0.5) they have no splitting that is linear in k, or one with a coefficient under 0.05 eV Å.", "Spins at the conduction edge: the band's two branches lie 3.2 meV apart. The edge lies 0.051 Å⁻¹ from the zone-boundary point k = (0, 1, 0.5), where time reversal makes them meet, and 1.2 meV lower than the band there. Near that point they have no splitting that is linear in k, or one with a coefficient under 0.05 eV Å. The fit gives about 0.040, which is too small to be resolved here.", "The remaining notes are on the crystal's structure and ground state.", "The ground state's band edges weren't searched for again with spin–orbit coupling, so its gap with that may be too wide.", "Without spin–orbit coupling, a wide gap in r²SCAN of an oxide of Bi is typically within about 10% of the measured edge of absorption."]}, "run_times": {"this_property": ["r²SCAN+SOC single point with band energies (55 atoms, 3×3×3 k-mesh, with a search for the band edges over many further k-points): 3.1 min on 16 vCPUs (AMD EPYC)."]}}